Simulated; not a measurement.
{"material": "amorphous SiO₂/largely crystalline HfO₂ with an oxide layer of 50% Ga and 50% Sr", "family": "dipole layers between amorphous silica and largely crystalline hafnia", "design": {"dopant": "Sr", "codopant": "Ga", "share": 50}, "added_cations_1e14_per_cm2": {"Ga": 3.63, "Sr": 3.63}, "method": "Learned potentials made this structure. NEP89 quenched the two films, and PET-MAD relaxed them, and then, with every mass set to 25 u, melted the middle of the stack at 5000 K, held it at 3200 K for 4.5 ps, cooled it to 1400 K in 9 ps and then to 100 K, and relaxed it. r²SCAN at 500 eV (PAW, Γ point, dipole correction) then relaxed it for up to 12 steps, towards 0.12 eV/Å. Atoms tagged 0 stayed where the potentials put them, and those tagged 2 moved as one body. The undoped stacks' and crystalline oxides' values were calculated beforehand in the DFT code, with the same PAW files. A threshold shift is the vacuum step of a blank, which is the same stack with a layer of HfO₂, less this stack's.", "check_against_measurements": "This method missed its check: for six elements, differences between mean shifts were 0.32 V off, where 0.25 was allowed and predicting no change gives 0.44. That supports a large change's direction, and not its size. The other quantities are unchecked. No measured shift was compared for Ga. Measured with Sr alone, in other stacks: the most negative of five caps of unknown dose (Kirsch et al., Applied Physics Letters, 2008), whose shifts were 0.25 to 0.6 V in size (Sivasubramani et al., VLSI Symposium 2007).", "limits": "There is no silicon channel, gate metal or fixed charge, and the layer was put at the interface by hand. The potentials have no explicit long-range electrostatics. PET-MAD's energies favour large dipoles more than r²SCAN's do, so it probably exaggerates differences between layers. The slab's free faces can set its gap. The melt's height is fixed by an assumed volume for each oxide, which the added thickness mostly repeats.", "note": "This is one small glass. Its step scatters from glass to glass by 0.6 to 1.2 V, depending on the layer, so only the mean of many is a prediction. A state's shares are as the DFT code divides it among the atoms, and another division would give other shares.", "zero_of_the_shifts": "The blank only adds HfO₂ to HfO₂, which should shift nothing, yet its vacuum step lies 0.26 ± 0.05 V from that of the stack with no layer, for an unknown cause. So the zero of these shifts is unsure by about that much, and those from the blank were mostly more negative than the measured ones.", "threshold_shift_of_all_cells_V": {"mean": -0.615, "standard_error": 0.08, "cells": 128, "mean_from_the_stack_with_no_layer": -0.35}, "r2SCAN": {"vacuum_step_hafnia_less_silica_eV": -1.548, "slab_gap_eV": 3.62, "highest_filled_state_shares": {"Si": 0.04, "O": 0.94, "Hf": 0.0, "Sr": 0.01, "Ga": 0.0}, "lowest_empty_state_shares": {"Si": 0.02, "O": 0.55, "Hf": 0.13, "Sr": 0.09, "Ga": 0.21}, "threshold_shift_V": 0.156, "largest_force_left_eV_per_angstrom": 0.084, "dopants": {"Ga": {"effective_coordination_number": 4.08, "oxygen_bond_angstrom": 1.872, "share_of_its_oxygens_on_Si": 0.2, "share_of_its_oxygens_on_Hf": 0.8}, "Sr": {"effective_coordination_number": 4.61, "oxygen_bond_angstrom": 2.506, "share_of_its_oxygens_on_Si": 0.38, "share_of_its_oxygens_on_Hf": 0.57}}, "Si_O_Si_bridges": 45, "oxygens_on_one_Si": 6, "O_O_bonds": 0}, "structure_from_the_learned_potentials": {"cell_angstrom": [10.5, 10.5, 29.0], "elements": "Si O O O O O O O O O Si Si O Si O O O O O Si O O Si Si Si O O Si O O O O O Si Si Si Si O O O Si O Si O O Si O Si O O O O O O O Si Si O O Si O Si Si O O Si O O O O O Si Hf Hf O Hf Hf O O O Hf O Hf O O O O O O O O O O O Hf Hf O O O O O O O O O O O Hf O O O Hf O Hf Hf O Hf O O Hf O Hf Hf O O Hf O O Hf O O Hf Hf O Hf O O O Hf O Hf O O Hf O O Sr O Sr O O O Ga O Ga O Ga Sr O O Sr Ga", "tags": "010010000000111110100001100110100011110101010110101010110010011000011110111212122212222222211122112221121221121212111212122211122111212111121221111111111111111111", "positions_angstrom": [[1.001, 0.464, 6.346], [0.732, 9.076, 10.105], [0.733, 9.462, 5.72], [10.414, 1.648, 6.005], [2.683, 8.709, 11.86], [9.079, 9.995, 8.684], [3.467, 5.588, 7.558], [7.79, 6.24, 5.358], [2.524, 7.428, 5.733], [0.857, 7.606, 7.671], [3.625, 1.691, 6.81], [9.263, 5.832, 5.941], [9.927, 2.322, 12.508], [4.109, 9.506, 11.911], [9.282, 3.532, 14.679], [10.099, 5.021, 12.538], [7.076, 6.542, 11.72], [1.061, 4.887, 7.908], [0.409, 7.482, 12.176], [0.24, 6.236, 8.301], [2.949, 3.075, 7.297], [9.174, 3.035, 8.038], [0.988, 7.881, 6.069], [6.911, 4.963, 11.346], [2.13, 3.902, 10.956], [4.939, 6.402, 5.41], [7.831, 2.153, 5.98], [10.298, 3.628, 13.41], [0.08, 6.172, 9.937], [4.55, 7.909, 7.49], [5.074, 1.957, 10.348], [6.599, 3.22, 8.038], [0.977, 0.293, 7.952], [2.572, 4.368, 8.171], [9.961, 2.286, 10.879], [0.104, 10.27, 9.222], [0.434, 6.031, 11.535], [7.38, 8.969, 10.534], [10.41, 6.859, 5.348], [5.264, 8.33, 12.144], [3.802, 6.824, 6.525], [8.456, 2.468, 10.292], [9.294, 2.764, 6.414], [7.618, 4.738, 9.882], [5.089, 1.95, 6.142], [6.334, 7.82, 11.064], [3.01, 4.131, 9.654], [7.906, 3.385, 9.015], [0.462, 10.029, 12.673], [3.947, 0.714, 8.043], [4.232, 0.081, 13.041], [9.305, 6.053, 7.565], [0.066, 0.964, 10.282], [6.349, 5.993, 7.52], [1.948, 5.362, 11.68], [4.792, 2.9, 11.66], [7.565, 9.588, 9.014], [6.233, 4.165, 5.583], [0.446, 5.4, 16.182], [6.339, 5.727, 5.913], [6.504, 0.295, 8.788], [4.966, 0.63, 9.365], [1.075, 8.936, 11.727], [2.498, 0.951, 5.898], [7.126, 8.416, 7.995], [6.422, 2.822, 6.451], [9.533, 4.225, 5.689], [0.652, 3.388, 10.562], [5.577, 7.188, 9.776], [3.124, 3.043, 11.871], [4.409, 9.974, 10.337], [5.906, 7.376, 8.225], [1.533, 8.138, 19.58], [8.844, 3.011, 19.565], [8.729, 9.634, 17.915], [8.788, 6.998, 23.223], [5.538, 8.09, 19.498], [1.784, 8.252, 21.638], [3.49, 9.18, 19.771], [1.787, 0.278, 21.833], [3.537, 9.664, 22.122], [5.287, 8.252, 21.64], [3.511, 5.242, 17.57], [0.04, 5.848, 23.646], [3.537, 3.041, 23.594], [8.787, 5.526, 21.837], [0.037, 8.288, 23.595], [5.285, 3.002, 21.637], [7.033, 3.04, 23.593], [7.036, 8.29, 23.598], [3.538, 0.601, 23.647], [1.954, 1.141, 18.046], [10.481, 1.707, 19.567], [8.165, 6.346, 15.019], [3.537, 4.413, 22.122], [0.037, 9.663, 22.125], [6.939, 3.776, 15.686], [5.131, 4.127, 17.861], [0.038, 3.04, 23.591], [7.036, 0.601, 23.652], [1.787, 3.003, 21.637], [7.132, 9.453, 20.062], [0.018, 9.497, 19.999], [3.538, 5.85, 23.649], [4.648, 6.691, 18.432], [8.786, 8.252, 21.64], [5.289, 0.277, 21.833], [2.215, 8.088, 16.352], [0.04, 4.224, 19.985], [5.286, 5.527, 21.834], [1.278, 3.577, 14.073], [7.036, 9.663, 22.127], [1.202, 9.132, 17.857], [1.788, 6.998, 23.22], [5.153, 2.955, 19.431], [9.04, 4.05, 17.807], [8.359, 2.478, 16.369], [8.786, 0.276, 21.838], [5.371, 1.364, 18.056], [5.288, 1.748, 23.221], [9.259, 6.896, 17.594], [8.787, 1.748, 23.222], [5.286, 6.998, 23.223], [7.035, 5.851, 23.647], [3.448, 4.159, 19.874], [3.768, 0.118, 18.255], [8.053, 1.67, 18.309], [0.038, 0.601, 23.648], [1.788, 1.75, 23.22], [10.446, 6.91, 19.808], [3.379, 6.526, 15.901], [0.095, 5.473, 18.308], [7.036, 4.414, 22.122], [7.197, 6.959, 19.411], [0.038, 4.414, 22.121], [5.618, 9.37, 17.949], [7.006, 3.824, 19.963], [1.642, 3.971, 17.89], [8.753, 8.2, 19.419], [1.79, 5.528, 21.83], [10.497, 0.313, 18.107], [3.533, 8.291, 23.592], [8.786, 3.002, 21.638], [1.88, 2.654, 19.508], [10.098, 1.317, 16.381], [1.922, 6.696, 18.126], [6.968, 5.655, 17.388], [7.302, 0.812, 15.933], [3.658, 4.9, 13.767], [5.219, 2.767, 13.18], [3.334, 9.721, 16.438], [0.453, 8.14, 15.353], [7.019, 0.12, 17.74], [3.293, 3.868, 15.902], [1.481, 3.886, 15.894], [5.352, 4.429, 11.252], [7.778, 4.692, 14.327], [4.95, 1.254, 14.908], [3.595, 1.59, 19.831], [7.552, 4.225, 12.617], [9.73, 10.185, 14.516], [9.761, 6.784, 15.756]]}, "structure_after_r2SCAN": {"cell_angstrom": [10.5, 10.5, 29.0], "elements": "Si O O O O O O O O O Si Si O Si O O O O O Si O O Si Si Si O O Si O O O O O Si Si Si Si O O O Si O Si O O Si O Si O O O O O O O Si Si O O Si O Si Si O O Si O O O O O Si Hf Hf O Hf Hf O O O Hf O Hf O O O O O O O O O O O Hf Hf O O O O O O O O O O O Hf O O O Hf O Hf Hf O Hf O O Hf O Hf Hf O O Hf O O Hf O O Hf Hf O Hf O O O Hf O Hf O O Hf O O Sr O Sr O O O Ga O Ga O Ga Sr O O Sr Ga", "tags": "010010000000111110100001100110100011110101010110101010110010011000011110111212122212222222211122112221121221121212111212122211122111212111121221111111111111111111", "positions_angstrom": [[1.001, 0.464, 6.346], [0.745, 9.092, 10.083], [0.733, 9.462, 5.72], [10.414, 1.648, 6.005], [2.707, 8.649, 11.796], [9.079, 9.995, 8.684], [3.467, 5.588, 7.558], [7.79, 6.24, 5.358], [2.524, 7.428, 5.733], [0.857, 7.606, 7.671], [3.625, 1.691, 6.81], [9.263, 5.832, 5.941], [9.802, 2.326, 12.505], [4.1, 9.499, 11.836], [9.133, 3.722, 14.587], [10.008, 5.078, 12.448], [7.045, 6.536, 11.703], [1.061, 4.887, 7.908], [0.401, 7.525, 12.16], [0.24, 6.236, 8.301], [2.949, 3.075, 7.297], [9.174, 3.035, 8.038], [0.988, 7.881, 6.069], [6.88, 4.969, 11.261], [2.09, 3.914, 10.976], [4.939, 6.402, 5.41], [7.831, 2.153, 5.98], [10.158, 3.699, 13.338], [0.065, 6.206, 9.923], [4.55, 7.909, 7.49], [5.04, 1.94, 10.332], [6.599, 3.22, 8.038], [0.977, 0.293, 7.952], [2.572, 4.368, 8.171], [9.914, 2.288, 10.872], [0.099, 10.279, 9.214], [0.41, 6.076, 11.512], [7.395, 8.976, 10.542], [10.41, 6.859, 5.348], [5.28, 8.366, 12.144], [3.802, 6.824, 6.525], [8.405, 2.459, 10.289], [9.294, 2.764, 6.414], [7.641, 4.769, 9.827], [5.089, 1.95, 6.142], [6.335, 7.835, 11.06], [2.96, 4.131, 9.665], [7.906, 3.385, 9.015], [0.573, 10.101, 12.612], [3.947, 0.714, 8.043], [4.155, 0.144, 12.891], [9.305, 6.053, 7.565], [0.029, 0.98, 10.266], [6.349, 5.993, 7.52], [1.91, 5.386, 11.678], [4.764, 2.916, 11.62], [7.565, 9.588, 9.014], [6.233, 4.165, 5.583], [0.257, 5.699, 15.938], [6.339, 5.727, 5.913], [6.504, 0.295, 8.788], [4.965, 0.621, 9.347], [1.109, 8.952, 11.696], [2.498, 0.951, 5.898], [7.126, 8.416, 7.995], [6.422, 2.822, 6.451], [9.533, 4.225, 5.689], [0.606, 3.395, 10.606], [5.574, 7.205, 9.777], [3.103, 3.067, 11.87], [4.427, 9.92, 10.268], [5.906, 7.376, 8.225], [1.326, 8.406, 19.352], [8.61, 3.304, 19.338], [8.523, 9.925, 17.706], [8.566, 7.277, 22.988], [5.316, 8.403, 19.274], [1.562, 8.531, 21.404], [3.277, 9.476, 19.567], [1.565, 0.557, 21.598], [3.314, 9.943, 21.887], [5.064, 8.531, 21.406], [3.312, 5.544, 17.381], [-0.182, 6.127, 23.412], [3.314, 3.32, 23.359], [8.565, 5.805, 21.602], [-0.185, 8.567, 23.36], [5.063, 3.281, 21.402], [6.811, 3.319, 23.358], [6.814, 8.57, 23.363], [3.316, 0.88, 23.412], [1.729, 1.463, 17.801], [10.24, 1.993, 19.312], [8.019, 6.607, 14.754], [3.315, 4.692, 21.887], [-0.185, 9.942, 21.89], [6.75, 4.095, 15.498], [4.959, 4.469, 17.668], [-0.185, 3.319, 23.357], [6.814, 0.88, 23.417], [1.565, 3.282, 21.402], [6.916, 9.761, 19.823], [-0.185, 9.777, 19.762], [3.315, 6.13, 23.415], [4.429, 7.032, 18.199], [8.564, 8.532, 21.406], [5.067, 0.556, 21.598], [2.034, 8.379, 16.119], [-0.171, 4.508, 19.755], [5.064, 5.806, 21.599], [1.133, 3.597, 13.98], [6.814, 9.942, 21.892], [1.054, 9.427, 17.646], [1.566, 7.277, 22.986], [4.941, 3.252, 19.186], [8.814, 4.338, 17.59], [8.086, 2.734, 16.191], [8.564, 0.555, 21.603], [5.078, 1.686, 17.79], [5.065, 2.027, 22.986], [9.048, 7.192, 17.35], [8.564, 2.028, 22.987], [5.064, 7.277, 22.988], [6.813, 6.13, 23.412], [3.221, 4.458, 19.622], [3.522, 0.431, 18.055], [7.721, 1.979, 18.14], [-0.185, 0.88, 23.413], [1.566, 2.029, 22.986], [10.229, 7.191, 19.571], [3.209, 6.822, 15.69], [-0.13, 5.758, 18.067], [6.813, 4.693, 21.887], [6.976, 7.273, 19.175], [-0.184, 4.693, 21.887], [5.396, 9.687, 17.726], [6.782, 4.13, 19.756], [1.402, 4.262, 17.663], [8.544, 8.481, 19.188], [1.567, 5.807, 21.596], [10.315, 0.575, 17.885], [3.311, 8.57, 23.358], [8.564, 3.281, 21.404], [1.636, 2.951, 19.278], [9.826, 1.568, 16.205], [1.719, 6.975, 17.91], [6.768, 5.989, 17.144], [7.061, 1.063, 15.748], [3.762, 5.064, 13.674], [5.215, 2.824, 13.131], [3.133, 10.023, 16.207], [0.255, 8.47, 15.168], [6.821, 0.381, 17.54], [3.127, 4.186, 15.75], [1.314, 4.181, 15.707], [5.326, 4.436, 11.147], [7.683, 4.925, 14.149], [4.702, 1.29, 14.812], [3.354, 1.892, 19.614], [7.527, 4.214, 12.51], [9.585, 10.545, 14.218], [9.585, 7.094, 15.516]]}, "run_times": ["melt and quench of 2 cells with the learned potential PET-MAD, 64 runs (162 atoms): 2,303 to 5,479 s each on 4 vCPUs (AMD EPYC, Intel Xeon).", "r²SCAN relaxation, 128 runs (162 atoms): 106 to 926 s each on 16 vCPUs (AMD EPYC, Intel Xeon).", "HSE06 single point, 4 runs (162 atoms): 407 to 569 s each on 16 vCPUs (AMD EPYC)."]}